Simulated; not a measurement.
{"formula": "Rb3Al2(PO4)3", "space_group": "Cmc2_1", "property": "refractive index and optical absorption", "method": {"name": "r²SCAN by independent particles, moved to HSE06's gap, without excitons, local fields, phonons or spin–orbit coupling", "program": "dft", "known_error": "In our tests on 54 crystals with direct gaps over 1.2 eV, it missed the refractive index measured below the gap by 3% on average, while Abbe numbers were about a quarter too high, and absorption near the edge was often only half the measured."}, "notes": ["The onsets share the error of HSE06's gap. In our tests on 19 crystals other than halides to which it gave over 6 eV, HSE06 missed the measured gap, mostly an edge of absorption, by 0.65 eV on average, and was usually too narrow.", "The remaining notes are on the crystal's structure and ground state.", "A real form can lie above another if it is made at high pressure or temperature. DFT can also misrank two forms, as r²SCAN puts rutile above anatase, and hcp Co above bcc.", "The gap in r²SCAN is typically 20 to 30% too narrow, by our tests."], "caution": "The crystal's structure or ground state is in some doubt; see the notes after the results.", "values": {"refractive_index_at_long_wavelengths": 1.51, "electronic_permittivity": 2.27, "refractive_index_at_589_nm": 1.52, "refractive_index_at_589_nm_by_polarisation": {"along a": 1.52, "along b": 1.52, "along c": 1.51}, "birefringence_at_long_wavelengths": 0.007, "birefringence_at_589_nm": 0.007, "abbe_number": 83, "onset_of_direct_absorption_at_1_per_μm_eV": 7.3, "onset_above_band_gap_eV": 1.03, "onset_of_direct_absorption_at_10_per_μm_eV": 8.83, "direct_absorption_at_589_nm_per_μm": 0, "efficiency_of_an_ideal_solar_cell_0.5_μm_thick_by_direct_absorption_percent": 0.0}, "structure": {"cell": {"a": 17.154, "b": 8.56, "c": 8.904}, "sites": [["Rb", "4a", 0, 0.1457, 0], ["Rb", "8b", 0.1137, 0.4482, 0.307], ["Al", "8b", 0.1675, 0.1565, 0.6539], ["P", "4a", 0, 0.2704, 0.5912], ["P", "8b", 0.2053, 0.1687, 0.9912], ["O", "4a", 0, 0.1938, 0.4387], ["O", "4a", 0, 0.4468, 0.5887], ["O", "8b", 0.0713, 0.2108, 0.6893], ["O", "8b", 0.1541, 0.3068, 0.0186], ["O", "8b", 0.1688, 0.0195, 0.059], ["O", "8b", 0.2111, 0.3115, 0.5561], ["O", "8b", 0.2181, 0.1332, 0.8221]], "relaxed_in": "r²SCAN", "starting_structure": "a measured one from the Crystallography Open Database"}, "ground_state": {"method": "r²SCAN", "program": "dft", "energy_above_hull_meV_per_atom": 6, "magnetic_order": "none"}, "notes_on_the_results": {"notes": ["Every transition is moved up by 1.09 eV, which makes the least direct gap 6.28 eV, as in HSE06. That is also its band gap.", "The transition across r²SCAN's least direct gap, at Γ, is weak: its Kane energy 2|p|²/m is 0.04 eV, as a mean over polarisations (0.00 along a, 0.10 along b and 0.01 along c). That is summed over the 2 transitions within about 0.03 eV of the lowest. The first transition at that point whose mean Kane energy is 1 eV or more lies 2.32 eV higher.", "Direct absorption that is under 1 per μm, but can still matter in a thick piece, begins at the least direct gap of 6.28 eV.", "Some polarisation reaches 1 per μm at 7.11 eV, and at 7.72 eV all of them do, a spread of 0.61 eV. By axis, it is first reached at 7.11 eV along a, 7.72 eV along b and 7.59 eV along c.", "Up to 13 eV, the mean ε₂, smoothed, has a peak of 2.2 at 11.5 eV.", "The remaining notes are on the crystal's structure and ground state.", "The crystal lies 6 meV per atom above another structure of this formula, one built by analogy with a form of Tl₃Al₂P₃O₁₂, in space group Pnma."]}, "run_times": {"this_property": ["HSE06 single point with band energies (40 atoms, 3×3×3 k-mesh, bands at 5 k-points): 68 s on 32 vCPUs (AMD EPYC).", "r²SCAN single point with independent-particle optics, 2 runs (40 atoms, 36 k-points): 26 s (1 k-point for the optics, 81 empty bands) and 6.1 min (133 empty bands) on 16 vCPUs (AMD EPYC).", "Together these used 2.3 vCPU-hours."]}}